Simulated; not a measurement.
{"formula": "Na5Nd4Ge4O16F", "space_group": "I-4", "property": "refractive index and optical absorption", "method": {"name": "r²SCAN by independent particles, moved to HSE06's gap, without excitons, local fields, phonons or spin–orbit coupling", "program": "our DFT code"}, "notes": ["The 4f electrons of Nd are held in the core, so every transition from or to them is missing, and the real crystal can absorb light below these onsets.", "The remaining notes are on the crystal's structure and ground state.", "Nd is calculated as trivalent, with its 4f electrons held in the core, so their moment and levels are left out. Its PAW file is pslibrary's, regenerated with an added f projector that was set by agreement with VASP.", "The gap in r²SCAN is usually too narrow, but the 4f levels that are left out, above all Pr's and Tb's, can really lie inside a wide gap, and make the real one narrower still."], "values": {"refractive_index_at_long_wavelengths": 1.76, "electronic_permittivity": 3.09, "refractive_index_at_589_nm": 1.78, "birefringence_at_long_wavelengths": 0.006, "birefringence_at_589_nm": 0.006, "abbe_number": 48, "onset_of_direct_absorption_at_1_per_μm_eV": 5.79, "onset_above_band_gap_eV": 0.17, "onset_of_direct_absorption_at_10_per_μm_eV": 6.57, "direct_absorption_at_589_nm_per_μm": 0, "efficiency_of_an_ideal_solar_cell_0.5_μm_thick_by_direct_absorption_percent": 0.0}, "structure": {"cell": {"a": 12.043, "c": 5.692}, "sites": [["Na", "2a", 0, 0, 0], ["Na", "8g", 0.0873, 0.3953, 0.4749], ["Nd", "8g", 0.1156, 0.8182, 0.4741], ["Ge", "8g", 0.1026, 0.2479, 0.9894], ["O", "8g", 0.0345, 0.2167, 0.7249], ["O", "8g", 0.0463, 0.1731, 0.2234], ["O", "8g", 0.1071, 0.3912, 0.0412], ["O", "8g", 0.2044, 0.7603, 0.078], ["F", "2b", 0, 0, 0.5]], "relaxed_in": "r²SCAN", "starting_structure": "a calculated one from the Materials Project"}, "ground_state": {"method": "r²SCAN", "program": "our DFT code", "energy_above_hull_meV_per_atom": 4, "magnetic_order_without_4f_moments": "none"}, "notes_on_the_results": {"notes": ["Every transition is moved up by 1.03 eV, which makes the least direct gap 5.62 eV, as in HSE06. That is also its band gap.", "The transition across r²SCAN's least direct gap, at Γ, is allowed: its Kane energy 2|p|²/m is 1.12 eV, as a mean over polarisations (0.00 across c and 3.4 along c).", "Some polarisation reaches 1 per μm at 5.64 eV, and at 5.90 eV all of them do, a spread of 0.26 eV. By axis, it is first reached at 5.90 eV across c and 5.64 eV along c.", "Up to 13 eV, the mean ε₂, smoothed, has peaks of 4.1 at 8.5 eV and 4.0 at 10.4 eV.", "The onsets share the error of HSE06's gap. In our tests on crystals other than halides to which it gave 4 to 6 eV, HSE06 missed 14 measured band gaps by 0.4 eV on average, nearly always too narrow, and 28 edges of absorption by as much, either way."], "on_the_method": {"known_error": "We have no test with 4f electrons held in the core, and in our tests on 54 other crystals with direct gaps over 1.2 eV, it missed the refractive index measured below the gap by 3% on average."}}, "run_times": {"this_property": ["Our DFT code, HSE06 single point with band energies (30 atoms, 24 k-points, bands at 1 k-point): 2.8 min on 16 vCPUs (AMD EPYC).", "Our DFT code, r²SCAN single point with independent-particle optics, 2 runs (30 atoms, 45 k-points): 54 s (1 k-point for the optics, 77 empty bands) and 13 min (109 empty bands) on 4 vCPUs (AMD EPYC).", "Together these used 1.7 vCPU-hours."]}}